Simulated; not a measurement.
{"material": "amorphous SiO₂/largely crystalline HfO₂ with an oxide layer of 50% Ag and 50% Sn", "family": "dipole layers between amorphous silica and largely crystalline hafnia", "design": {"dopant": "Ag", "codopant": "Sn", "share": 50}, "added_cations_1e14_per_cm2": {"Ag": 3.63, "Sn": 3.63}, "method": "Learned potentials made this structure. NEP89 quenched the two films, and PET-MAD relaxed them, and then, with every mass set to 25 u, melted the middle of the stack at 5000 K, held it at 3200 K for 4.5 ps, cooled it to 1400 K in 9 ps and then to 100 K, and relaxed it. r²SCAN at 500 eV (PAW, Γ point, dipole correction) then relaxed it for up to 12 steps, towards 0.12 eV/Å. Atoms tagged 0 stayed where the potentials put them, and those tagged 2 moved as one body. The undoped stacks' and crystalline oxides' values were calculated beforehand in the DFT code, with the same PAW files. A threshold shift is the vacuum step of a blank, which is the same stack with a layer of HfO₂, less this stack's.", "check_against_measurements": "This method missed its check: for six elements, differences between mean shifts were 0.32 V off, where 0.25 was allowed and predicting no change gives 0.44. That supports a large change's direction, and not its size. The other quantities are unchecked. No measured shift was compared for Ag. No measured shift was compared for Sn.", "limits": "There is no silicon channel, gate metal or fixed charge, and the layer was put at the interface by hand. The potentials have no explicit long-range electrostatics. PET-MAD's energies favour large dipoles more than r²SCAN's do, so it probably exaggerates differences between layers. The slab's free faces can set its gap. The melt's height is fixed by an assumed volume for each oxide, which the added thickness mostly repeats.", "note": "This is one small glass. Its step scatters from glass to glass by 0.6 to 1.2 V, depending on the layer, so only the mean of many is a prediction. A state's shares are as the DFT code divides it among the atoms, and another division would give other shares.", "zero_of_the_shifts": "The blank only adds HfO₂ to HfO₂, which should shift nothing, yet its vacuum step lies 0.26 ± 0.05 V from that of the stack with no layer, for an unknown cause. So the zero of these shifts is unsure by about that much, and those from the blank were mostly more negative than the measured ones.", "threshold_shift_of_all_cells_V": {"mean": -0.548, "standard_error": 0.089, "cells": 108, "mean_from_the_stack_with_no_layer": -0.274}, "r2SCAN": {"vacuum_step_hafnia_less_silica_eV": -2.018, "slab_gap_eV": 1.28, "highest_filled_state_shares": {"O": 0.33, "Si": 0.01, "Hf": 0.0, "Ag": 0.64, "Sn": 0.01}, "lowest_empty_state_shares": {"O": 0.53, "Si": 0.01, "Hf": 0.05, "Ag": 0.07, "Sn": 0.35}, "threshold_shift_V": 1.284, "largest_force_left_eV_per_angstrom": 0.061, "dopants": {"Ag": {"effective_coordination_number": 3.55, "oxygen_bond_angstrom": 2.38, "share_of_its_oxygens_on_Si": 0.5, "share_of_its_oxygens_on_Hf": 0.57}, "Sn": {"effective_coordination_number": 4.34, "oxygen_bond_angstrom": 1.988, "share_of_its_oxygens_on_Si": 0.44, "share_of_its_oxygens_on_Hf": 0.5}}, "Si_O_Si_bridges": 43, "oxygens_on_one_Si": 10, "O_O_bonds": 0}, "structure_from_the_learned_potentials": {"cell_angstrom": [10.5, 10.5, 29.0], "elements": "O O Si O O O O O O O Si O O O Si Si O O Si Si O O Si Si O O Si O Si Si O Si Si Si Si Si O Si Si O Si O Si O O O O O Si O O O O O O Si O O O O O O O Si O O Si O O O O O O Hf Hf Hf O O O Hf O O O O O Hf O O O Hf Hf Hf O O O Hf O O O O O Hf O O O O O O O Hf O O O O Hf O Hf O O Hf Hf O O O Hf O O O O O Hf O Hf Hf Hf Hf O Hf O O O Hf O Hf O O Ag Sn O Sn O Ag Ag O O O Sn O Ag O O Sn", "tags": "101000101101001011110110100000111000111111111010111100001000001000010111221122212111221111121222212112122121221211111212211122222221111211122221111111111111111111", "positions_angstrom": [[8.496, 8.886, 10.041], [10.096, 2.97, 6.128], [1.208, 9.856, 11.405], [10.276, 7.886, 8.251], [8.275, 9.634, 7.608], [0.673, 5.413, 7.37], [8.532, 5.205, 10.224], [6.567, 9.819, 5.463], [1.125, 6.351, 9.833], [1.437, 0.752, 12.179], [7.968, 6.648, 6.477], [5.207, 8.67, 11.875], [10.433, 0.871, 7.673], [6.603, 4.826, 8.469], [6.378, 7.58, 11.88], [10.237, 1.318, 6.118], [3.657, 2.551, 11.238], [2.046, 0.732, 16.223], [0.607, 6.01, 16.169], [1.574, 5.012, 10.614], [8.426, 7.992, 5.621], [4.212, 0.181, 10.624], [6.428, 4.92, 12.973], [3.906, 7.888, 8.027], [2.164, 5.267, 12.099], [9.047, 0.356, 5.494], [1.273, 0.52, 8.504], [5.052, 3.951, 6.648], [8.095, 9.594, 5.995], [8.754, 8.41, 8.56], [6.347, 4.505, 11.363], [3.977, 9.121, 10.92], [3.128, 2.745, 9.71], [2.573, 0.771, 5.964], [4.541, 2.48, 7.098], [5.128, 10.182, 6.128], [2.521, 8.892, 11.587], [7.737, 1.743, 11.944], [8.811, 9.264, 11.569], [5.969, 6.512, 13.016], [6.929, 5.33, 10.04], [7.816, 8.233, 12.396], [4.576, 1.304, 11.75], [2.666, 4.295, 9.654], [9.637, 9.135, 18.241], [2.347, 10.496, 7.4], [9.964, 4.8, 16.069], [4.578, 6.407, 7.878], [9.372, 3.82, 10.124], [0.296, 4.029, 10.848], [6.505, 6.866, 10.423], [8.543, 2.615, 10.815], [7.896, 7.128, 8.046], [5.435, 1.147, 6.81], [3.135, 2.264, 6.302], [9.962, 4.317, 7.09], [6.155, 1.604, 11.61], [4.354, 2.448, 8.705], [2.32, 7.533, 7.788], [6.473, 6.124, 6.12], [8.878, 5.3, 6.367], [1.109, 0.936, 5.283], [4.101, 8.352, 9.532], [0.96, 6.769, 8.264], [9.624, 3.639, 8.537], [4.681, 8.892, 7.014], [5.628, 5.337, 7.271], [1.867, 1.869, 9.201], [3.78, 10.468, 5.204], [10.37, 9.034, 11.886], [4.156, 0.788, 13.233], [0.997, 10.052, 9.771], [5.775, 5.729, 21.785], [7.03, 2.227, 23.366], [8.711, 3.985, 17.888], [5.698, 2.149, 19.54], [8.498, 5.731, 21.972], [5.776, 2.227, 21.784], [5.738, 0.478, 23.741], [3.18, 7.351, 18.177], [5.736, 7.484, 23.741], [4.858, 0.117, 16.058], [1.836, 3.998, 19.415], [7.812, 2.296, 13.448], [0.483, 3.979, 23.733], [9.614, 7.479, 22.259], [7.895, 3.236, 16.237], [10.07, 2.376, 18.083], [4.019, 7.525, 16.162], [3.261, 0.406, 17.707], [8.793, 0.695, 18.229], [7.032, 9.226, 23.366], [4.704, 0.457, 20.187], [3.25, 2.23, 21.981], [5.778, 9.224, 21.783], [9.612, 3.979, 22.258], [0.484, 0.478, 23.734], [4.501, 7.48, 20.113], [8.5, 9.228, 21.973], [5.028, 3.939, 20.131], [9.806, 7.526, 20.142], [4.362, 7.482, 22.271], [7.979, 5.082, 13.563], [8.179, 7.477, 23.789], [2.924, 3.979, 23.793], [4.43, 9.131, 18.169], [5.736, 3.981, 23.742], [1.621, 6.059, 17.499], [8.177, 3.979, 23.785], [1.775, 9.228, 23.366], [9.838, 4.005, 20.141], [0.482, 7.479, 23.734], [1.648, 5.719, 14.943], [7.02, 7.603, 19.715], [5.727, 5.791, 19.616], [1.827, 7.43, 19.748], [0.757, 2.365, 19.691], [0.526, 5.723, 21.777], [9.853, 0.488, 20.048], [1.776, 5.727, 23.365], [7.031, 5.729, 23.366], [1.865, 0.651, 19.254], [6.995, 10.404, 18.778], [1.804, 9.055, 17.745], [9.613, 0.48, 22.26], [3.248, 9.232, 21.981], [2.923, 0.48, 23.796], [3.248, 5.731, 21.979], [0.522, 2.227, 21.779], [8.179, 0.478, 23.788], [4.364, 0.48, 22.272], [1.25, 9.696, 14.4], [8.465, 7.389, 18.391], [0.65, 9.177, 19.607], [5.753, 9.214, 19.75], [4.364, 3.982, 22.269], [7.538, 2.454, 18.798], [0.492, 9.552, 16.178], [4.368, 5.768, 18.195], [0.525, 9.224, 21.779], [8.496, 2.228, 21.972], [1.777, 2.229, 23.365], [2.922, 7.479, 23.794], [0.686, 5.658, 19.638], [9.464, 0.29, 16.39], [4.364, 2.048, 18.048], [4.49, 5.643, 15.167], [1.667, 4.218, 13.672], [9.724, 5.822, 18.264], [5.493, 8.816, 16.342], [8.388, 0.263, 11.886], [3.282, 3.911, 17.238], [8.619, 7.181, 14.518], [7.226, 8.016, 16.793], [0.02, 3.178, 13.661], [7.287, 5.386, 18.429], [2.28, 0.862, 14.031], [10.386, 7.5, 16.008], [5.477, 2.112, 15.005], [5.454, 4.131, 13.964], [2.72, 2.783, 14.466], [8.853, 3.584, 14.57]]}, "structure_after_r2SCAN": {"cell_angstrom": [10.5, 10.5, 29.0], "elements": "O O Si O O O O O O O Si O O O Si Si O O Si Si O O Si Si O O Si O Si Si O Si Si Si Si Si O Si Si O Si O Si O O O O O Si O O O O O O Si O O O O O O O Si O O Si O O O O O O Hf Hf Hf O O O Hf O O O O O Hf O O O Hf Hf Hf O O O Hf O O O O O Hf O O O O O O O Hf O O O O Hf O Hf O O Hf Hf O O O Hf O O O O O Hf O Hf Hf Hf Hf O Hf O O O Hf O Hf O O Ag Sn O Sn O Ag Ag O O O Sn O Ag O O Sn", "tags": "101000101101001011110110100000111000111111111010111100001000001000010111221122212111221111121222212112122121221211111212211122222221111211122221111111111111111111", "positions_angstrom": [[8.47, 8.862, 10.037], [10.096, 2.97, 6.128], [1.182, 9.833, 11.372], [10.276, 7.886, 8.251], [8.275, 9.634, 7.608], [0.673, 5.413, 7.37], [8.532, 5.212, 10.236], [6.567, 9.819, 5.463], [1.117, 6.371, 9.834], [1.398, 0.759, 12.098], [7.968, 6.648, 6.477], [5.181, 8.666, 11.87], [10.433, 0.871, 7.673], [6.603, 4.826, 8.469], [6.357, 7.578, 11.844], [10.237, 1.318, 6.118], [3.626, 2.556, 11.196], [2.098, 0.702, 16.026], [0.581, 5.947, 16.022], [1.587, 5.017, 10.556], [8.426, 7.992, 5.621], [4.173, 0.163, 10.55], [6.394, 4.88, 12.9], [3.906, 7.888, 8.027], [2.235, 5.235, 12.017], [9.047, 0.356, 5.494], [1.273, 0.52, 8.504], [5.052, 3.951, 6.648], [8.095, 9.594, 5.995], [8.754, 8.41, 8.56], [6.318, 4.488, 11.297], [3.954, 9.113, 10.902], [3.106, 2.757, 9.668], [2.573, 0.771, 5.964], [4.541, 2.48, 7.098], [5.128, 10.182, 6.128], [2.502, 8.883, 11.568], [7.698, 1.714, 11.848], [8.79, 9.247, 11.553], [5.982, 6.488, 12.975], [6.932, 5.338, 10.015], [7.78, 8.238, 12.382], [4.566, 1.305, 11.643], [2.645, 4.302, 9.565], [9.754, 9.146, 17.964], [2.347, 10.496, 7.4], [9.963, 4.704, 15.889], [4.578, 6.407, 7.878], [9.372, 3.828, 10.117], [0.305, 4.044, 10.832], [6.495, 6.868, 10.395], [8.547, 2.611, 10.782], [7.896, 7.128, 8.046], [5.435, 1.147, 6.81], [3.135, 2.264, 6.302], [9.962, 4.317, 7.09], [6.137, 1.592, 11.444], [4.354, 2.448, 8.705], [2.32, 7.533, 7.788], [6.473, 6.124, 6.12], [8.878, 5.3, 6.367], [1.109, 0.936, 5.283], [4.1, 8.313, 9.54], [0.96, 6.769, 8.264], [9.624, 3.639, 8.537], [4.681, 8.892, 7.014], [5.628, 5.337, 7.271], [1.846, 1.873, 9.194], [3.78, 10.468, 5.204], [10.346, 9.02, 11.875], [4.174, 0.774, 13.126], [0.983, 10.024, 9.743], [5.942, 5.702, 21.472], [7.196, 2.2, 23.053], [8.868, 3.934, 17.721], [5.82, 2.128, 19.245], [8.665, 5.704, 21.658], [5.942, 2.201, 21.471], [5.904, 0.451, 23.428], [3.307, 7.302, 17.878], [5.903, 7.457, 23.427], [4.919, 0.085, 15.805], [1.995, 3.947, 19.15], [7.709, 2.229, 13.366], [0.65, 3.953, 23.419], [9.781, 7.452, 21.946], [8.013, 3.0, 16.158], [10.237, 2.316, 17.801], [4.033, 7.567, 15.865], [3.399, 0.354, 17.428], [8.904, 0.685, 17.904], [7.198, 9.199, 23.053], [4.859, 0.424, 19.883], [3.417, 2.203, 21.667], [5.945, 9.197, 21.47], [9.779, 3.952, 21.945], [0.65, 0.452, 23.42], [4.66, 7.448, 19.809], [8.666, 9.201, 21.659], [5.162, 3.924, 19.819], [9.946, 7.498, 19.828], [4.529, 7.455, 21.957], [7.931, 4.978, 13.519], [8.346, 7.45, 23.476], [3.091, 3.952, 23.479], [4.563, 9.073, 17.883], [5.903, 3.955, 23.428], [1.737, 5.994, 17.242], [8.344, 3.952, 23.472], [1.941, 9.201, 23.053], [9.974, 3.972, 19.819], [0.649, 7.452, 23.42], [1.536, 5.718, 14.718], [7.175, 7.592, 19.36], [5.874, 5.77, 19.29], [1.98, 7.392, 19.477], [0.925, 2.301, 19.387], [0.692, 5.696, 21.463], [9.99, 0.464, 19.751], [1.943, 5.7, 23.052], [7.198, 5.702, 23.053], [2.025, 0.59, 19.015], [7.1, 10.375, 18.398], [1.914, 9.004, 17.481], [9.78, 0.453, 21.947], [3.414, 9.205, 21.667], [3.09, 0.453, 23.482], [3.415, 5.704, 21.666], [0.689, 2.2, 21.465], [8.346, 0.451, 23.474], [4.53, 0.453, 21.958], [1.405, 9.582, 14.215], [8.637, 7.367, 18.055], [0.789, 9.15, 19.315], [5.908, 9.185, 19.429], [4.531, 3.955, 21.956], [7.698, 2.421, 18.656], [0.563, 9.464, 15.936], [4.534, 5.746, 17.857], [0.691, 9.198, 21.465], [8.662, 2.202, 21.659], [1.943, 2.202, 23.051], [3.089, 7.452, 23.48], [0.874, 5.618, 19.347], [9.574, 0.254, 16.075], [4.474, 2.011, 17.762], [4.321, 5.654, 14.875], [1.596, 4.171, 13.514], [9.904, 5.796, 17.981], [5.575, 8.782, 16.026], [8.369, 0.248, 11.831], [3.441, 3.846, 16.83], [8.471, 7.051, 14.461], [7.31, 7.971, 16.465], [-0.023, 3.095, 13.479], [7.452, 5.368, 18.14], [2.308, 0.848, 13.899], [10.347, 7.435, 15.905], [5.467, 2.117, 14.883], [5.366, 4.092, 13.825], [2.663, 2.784, 14.359], [8.838, 3.447, 14.45]]}, "run_times": ["melt and quench of 2 cells with the learned potential PET-MAD, 64 runs (162 atoms): 2,588 to 4,811 s each on 4 vCPUs (AMD EPYC, Intel Xeon).", "r²SCAN relaxation, 127 runs (162 atoms): 123 to 1,212 s each on 16 vCPUs (AMD EPYC, Intel Xeon).", "HSE06 single point, 3 runs (162 atoms): 427 to 565 s each on 16 vCPUs (AMD EPYC)."]}